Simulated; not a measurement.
{"material": "amorphous SiO₂/largely crystalline HfO₂ with an oxide layer of 75% Nb and 25% Ba", "family": "dipole layers between amorphous silica and largely crystalline hafnia", "design": {"dopant": "Nb", "codopant": "Ba", "share": 25}, "added_cations_1e14_per_cm2": {"Ba": 1.81, "Nb": 5.44}, "method": "Learned potentials made this structure. NEP89 quenched the two films, and PET-MAD relaxed them, and then, with every mass set to 25 u, melted the middle of the stack at 5000 K, held it at 3200 K for 4.5 ps, cooled it to 1400 K in 9 ps and then to 100 K, and relaxed it. r²SCAN at 500 eV (PAW, Γ point, dipole correction) then relaxed it for up to 12 steps, towards 0.12 eV/Å. Atoms tagged 0 stayed where the potentials put them, and those tagged 2 moved as one body. The undoped stacks' and crystalline oxides' values were calculated beforehand in the DFT code, with the same PAW files. A threshold shift is the vacuum step of a blank, which is the same stack with a layer of HfO₂, less this stack's.", "check_against_measurements": "This method missed its check: for six elements, differences between mean shifts were 0.32 V off, where 0.25 was allowed and predicting no change gives 0.44. That supports a large change's direction, and not its size. The other quantities are unchecked. No measured shift was compared for Ba. No measured shift was compared for Nb.", "limits": "There is no silicon channel, gate metal or fixed charge, and the layer was put at the interface by hand. The potentials have no explicit long-range electrostatics. PET-MAD's energies favour large dipoles more than r²SCAN's do, so it probably exaggerates differences between layers. The slab's free faces can set its gap. The melt's height is fixed by an assumed volume for each oxide, which the added thickness mostly repeats.", "note": "This is one small glass. Its step scatters from glass to glass by 0.6 to 1.2 V, depending on the layer, so only the mean of many is a prediction. A state's shares are as the DFT code divides it among the atoms, and another division would give other shares.", "zero_of_the_shifts": "The blank only adds HfO₂ to HfO₂, which should shift nothing, yet its vacuum step lies 0.26 ± 0.05 V from that of the stack with no layer, for an unknown cause. So the zero of these shifts is unsure by about that much, and those from the blank were mostly more negative than the measured ones.", "threshold_shift_of_all_cells_V": {"mean": -0.672, "standard_error": 0.066, "cells": 127, "mean_from_the_stack_with_no_layer": -0.406}, "r2SCAN": {"vacuum_step_hafnia_less_silica_eV": -0.83, "slab_gap_eV": 3.55, "highest_filled_state_shares": {"O": 0.94, "Si": 0.0, "Hf": 0.03, "Ba": 0.0, "Nb": 0.03}, "lowest_empty_state_shares": {"O": 0.31, "Si": 0.01, "Hf": 0.01, "Ba": 0.0, "Nb": 0.67}, "threshold_shift_V": -1.097, "largest_force_left_eV_per_angstrom": 0.119, "dopants": {"Ba": {"effective_coordination_number": 7.23, "oxygen_bond_angstrom": 2.878, "share_of_its_oxygens_on_Si": 0.25, "share_of_its_oxygens_on_Hf": 0.56}, "Nb": {"effective_coordination_number": 4.56, "oxygen_bond_angstrom": 1.921, "share_of_its_oxygens_on_Si": 0.33, "share_of_its_oxygens_on_Hf": 0.38}}, "Si_O_Si_bridges": 44, "oxygens_on_one_Si": 8, "O_O_bonds": 0}, "structure_from_the_learned_potentials": {"cell_angstrom": [10.5, 10.5, 30.0], "elements": "O O O O Si O O Si Si Si O O Si O O O O Si Si O O O O O Si Si O Si O O O O O Si Si Si O Si Si Si Si O O O O O O Si O O O O O O O O O O Si Si Si O O Si O O Si O O O Si O O O O O Hf O O Hf O O O O Hf O O O O O O O Hf O Hf O Hf O O Hf O O Hf Hf Hf Hf O Hf Hf O O Hf O O Hf O O O O O O Hf Hf O Hf O O O O O Hf Hf Hf O O Hf O Hf O O Hf O O O O Ba O O O O O Nb O O O Nb O Ba Nb O Nb O O O Nb O O O Nb", "tags": "1011010000011000100100010110010101111111100011011001010111101110100100012111122221221221111122111222111211122112121221212111211212122222122112221111111111111111111111111", "positions_angstrom": [[0.777, 9.68, 12.954], [8.428, 9.501, 7.53], [1.148, 2.695, 9.788], [4.514, 7.979, 14.846], [6.46, 1.243, 6.053], [0.132, 5.788, 10.559], [7.334, 5.438, 5.77], [0.918, 10.482, 6.567], [5.293, 10.36, 8.298], [8.407, 6.592, 6.228], [3.147, 2.494, 6.136], [9.193, 5.164, 12.771], [8.677, 8.335, 10.732], [2.041, 4.934, 6.106], [6.105, 4.55, 8.02], [6.341, 0.931, 7.646], [5.254, 0.085, 9.887], [0.314, 2.493, 8.38], [7.405, 8.448, 8.225], [1.482, 10.245, 10.413], [0.814, 1.424, 7.29], [8.409, 8.034, 5.398], [5.873, 8.886, 7.836], [5.059, 5.142, 10.293], [0.693, 5.272, 6.974], [4.411, 0.685, 13.35], [6.787, 7.427, 16.424], [3.574, 0.929, 6.181], [9.287, 2.164, 8.773], [4.95, 2.667, 9.778], [3.861, 0.274, 7.657], [3.332, 10.178, 12.613], [2.281, 0.068, 5.669], [0.943, 9.092, 9.383], [9.787, 9.237, 13.436], [10.232, 4.272, 13.601], [8.324, 6.777, 11.006], [1.449, 6.331, 9.791], [8.632, 2.518, 10.222], [9.178, 5.442, 11.163], [1.85, 10.416, 12.007], [7.872, 6.982, 7.72], [10.147, 10.115, 5.619], [5.003, 0.852, 5.383], [8.886, 9.168, 12.075], [1.894, 7.881, 9.852], [0.218, 3.897, 7.639], [5.683, 1.481, 10.602], [1.739, 1.528, 12.143], [9.927, 5.966, 6.203], [1.153, 6.205, 8.202], [3.537, 4.171, 12.432], [7.592, 0.254, 5.393], [5.352, 1.313, 12.166], [3.555, 4.084, 8.147], [7.262, 1.766, 10.464], [4.726, 6.483, 12.426], [8.547, 4.14, 10.42], [0.718, 2.463, 11.343], [6.264, 4.364, 6.388], [3.982, 5.399, 11.477], [9.961, 8.592, 9.779], [2.651, 5.653, 10.596], [4.898, 4.13, 9.06], [9.683, 1.951, 11.343], [6.743, 2.852, 5.938], [3.355, 4.049, 6.521], [0.759, 3.693, 12.419], [0.94, 9.397, 7.771], [4.732, 4.597, 5.833], [8.635, 9.6, 5.92], [7.426, 8.748, 9.811], [4.56, 9.57, 22.802], [8.437, 0.79, 20.923], [0.662, 1.046, 20.308], [5.766, 2.444, 18.862], [9.491, 4.516, 18.964], [7.328, 0.824, 24.561], [2.03, 9.569, 22.595], [0.788, 2.571, 24.184], [7.328, 7.827, 24.573], [8.27, 6.206, 18.904], [7.328, 4.32, 24.567], [4.885, 4.325, 24.61], [4.48, 0.768, 19.221], [4.885, 7.819, 24.612], [4.564, 2.573, 22.796], [8.422, 7.815, 20.932], [3.174, 0.851, 20.953], [8.438, 4.419, 20.867], [3.156, 4.345, 20.942], [9.882, 1.208, 17.076], [6.033, 2.571, 24.19], [9.807, 9.57, 22.804], [4.478, 4.242, 19.16], [5.711, 6.152, 18.825], [7.116, 2.539, 20.451], [4.886, 0.823, 24.612], [7.279, 6.08, 22.612], [6.032, 9.57, 24.193], [5.086, 4.378, 17.205], [3.117, 7.762, 20.918], [9.573, 0.664, 19.093], [0.783, 6.071, 24.186], [1.937, 2.61, 20.526], [1.722, 9.587, 20.46], [8.33, 9.574, 18.998], [3.445, 7.821, 23.081], [6.028, 6.072, 24.193], [0.627, 7.804, 20.69], [9.826, 7.868, 14.324], [8.692, 7.823, 23.095], [3.193, 2.579, 18.957], [7.278, 9.572, 22.608], [7.02, 6.103, 20.531], [4.562, 6.073, 22.793], [10.14, 4.325, 24.614], [5.652, 9.516, 18.944], [2.082, 7.824, 24.559], [5.86, 7.791, 20.767], [9.808, 6.075, 22.8], [1.735, 6.05, 20.412], [6.993, 9.55, 20.514], [3.133, 9.592, 19.11], [3.448, 4.322, 23.078], [6.184, 5.308, 15.059], [5.905, 0.81, 20.73], [2.035, 2.574, 22.595], [5.912, 4.305, 20.603], [2.082, 4.318, 24.552], [4.386, 7.864, 19.271], [3.45, 0.821, 23.078], [8.696, 4.323, 23.093], [10.141, 0.823, 24.613], [9.811, 2.575, 22.8], [0.787, 9.569, 24.185], [0.359, 9.525, 18.9], [8.698, 0.822, 23.09], [2.081, 0.819, 24.549], [7.095, 9.886, 16.315], [9.65, 7.879, 19.196], [2.032, 6.078, 22.6], [10.139, 7.819, 24.617], [7.284, 2.577, 22.606], [3.867, 2.04, 14.098], [6.288, 2.212, 16.03], [9.449, 8.004, 17.002], [8.668, 2.568, 19.064], [1.556, 2.275, 15.237], [4.189, 8.08, 17.243], [3.123, 6.001, 18.928], [2.675, 3.572, 14.057], [0.636, 4.158, 20.228], [3.405, 4.667, 15.177], [9.401, 3.19, 14.527], [5.236, 9.363, 16.284], [0.908, 4.84, 14.547], [1.823, 6.493, 16.493], [8.377, 8.513, 15.622], [7.926, 4.386, 17.148], [10.476, 2.622, 16.066], [0.211, 3.913, 17.34], [4.582, 0.425, 17.072], [7.208, 7.841, 13.932], [5.697, 6.85, 14.065], [9.017, 10.136, 14.557], [0.337, 6.205, 18.786], [5.213, 10.432, 14.519], [6.549, 5.579, 17.035]]}, "structure_after_r2SCAN": {"cell_angstrom": [10.5, 10.5, 30.0], "elements": "O O O O Si O O Si Si Si O O Si O O O O Si Si O O O O O Si Si O Si O O O O O Si Si Si O Si Si Si Si O O O O O O Si O O O O O O O O O O Si Si Si O O Si O O Si O O O Si O O O O O Hf O O Hf O O O O Hf O O O O O O O Hf O Hf O Hf O O Hf O O Hf Hf Hf Hf O Hf Hf O O Hf O O Hf O O O O O O Hf Hf O Hf O O O O O Hf Hf Hf O O Hf O Hf O O Hf O O O O Ba O O O O O Nb O O O Nb O Ba Nb O Nb O O O Nb O O O Nb", "tags": "1011010000011000100100010110010101111111100011011001010111101110100100012111122221221221111122111222111211122112121221212111211212122222122112221111111111111111111111111", "positions_angstrom": [[0.86, 9.632, 12.905], [8.428, 9.501, 7.53], [1.151, 2.691, 9.78], [4.446, 8.075, 14.673], [6.46, 1.243, 6.053], [0.137, 5.824, 10.562], [7.334, 5.438, 5.77], [0.918, 10.482, 6.567], [5.293, 10.36, 8.298], [8.407, 6.592, 6.228], [3.147, 2.494, 6.136], [9.16, 5.2, 12.726], [8.694, 8.348, 10.69], [2.041, 4.934, 6.106], [6.105, 4.55, 8.02], [6.341, 0.931, 7.646], [5.256, 0.082, 9.887], [0.314, 2.493, 8.38], [7.405, 8.448, 8.225], [1.458, 10.272, 10.366], [0.814, 1.424, 7.29], [8.409, 8.034, 5.398], [5.873, 8.886, 7.836], [5.069, 5.106, 10.317], [0.693, 5.272, 6.974], [4.413, 0.727, 13.277], [6.586, 7.558, 16.24], [3.574, 0.929, 6.181], [9.287, 2.164, 8.773], [4.936, 2.649, 9.724], [3.861, 0.274, 7.657], [3.374, 10.223, 12.486], [2.281, 0.068, 5.669], [0.947, 9.084, 9.369], [9.84, 9.268, 13.353], [10.177, 4.269, 13.53], [8.308, 6.801, 10.961], [1.453, 6.346, 9.784], [8.628, 2.536, 10.209], [9.169, 5.472, 11.122], [1.871, 10.434, 11.947], [7.872, 6.982, 7.72], [10.147, 10.115, 5.619], [5.003, 0.852, 5.383], [8.956, 9.228, 11.985], [1.914, 7.892, 9.852], [0.218, 3.897, 7.639], [5.684, 1.495, 10.565], [1.696, 1.531, 12.144], [9.927, 5.966, 6.203], [1.153, 6.205, 8.202], [3.501, 4.216, 12.455], [7.592, 0.254, 5.393], [5.363, 1.399, 12.131], [3.555, 4.084, 8.147], [7.257, 1.787, 10.426], [4.678, 6.545, 12.364], [8.556, 4.16, 10.38], [0.698, 2.47, 11.328], [6.264, 4.364, 6.388], [3.966, 5.405, 11.467], [9.971, 8.544, 9.719], [2.658, 5.639, 10.551], [4.898, 4.13, 9.06], [9.665, 1.965, 11.334], [6.743, 2.852, 5.938], [3.355, 4.049, 6.521], [0.736, 3.725, 12.363], [0.94, 9.397, 7.771], [4.732, 4.597, 5.833], [8.635, 9.6, 5.92], [7.431, 8.785, 9.8], [4.307, 9.622, 22.518], [8.186, 0.838, 20.658], [0.442, 1.103, 20.035], [5.553, 2.464, 18.59], [9.266, 4.542, 18.699], [7.076, 0.876, 24.278], [1.778, 9.62, 22.312], [0.536, 2.622, 23.901], [7.075, 7.878, 24.29], [7.962, 6.247, 18.577], [7.075, 4.371, 24.284], [4.632, 4.376, 24.327], [4.236, 0.826, 18.927], [4.632, 7.87, 24.329], [4.311, 2.624, 22.513], [8.173, 7.83, 20.649], [2.938, 0.917, 20.672], [8.194, 4.492, 20.572], [2.936, 4.398, 20.657], [9.687, 1.169, 16.86], [5.78, 2.623, 23.907], [9.554, 9.622, 22.521], [4.267, 4.302, 18.857], [5.47, 6.255, 18.583], [6.872, 2.569, 20.172], [4.634, 0.875, 24.329], [7.027, 6.131, 22.329], [5.779, 9.622, 23.91], [5.141, 4.428, 17.006], [2.871, 7.808, 20.639], [9.351, 0.706, 18.858], [0.53, 6.123, 23.903], [1.718, 2.672, 20.244], [1.496, 9.641, 20.193], [8.118, 9.615, 18.752], [3.192, 7.872, 22.798], [5.775, 6.123, 23.91], [0.396, 7.843, 20.427], [9.828, 7.921, 14.24], [8.44, 7.874, 22.812], [2.987, 2.64, 18.667], [7.025, 9.624, 22.325], [6.762, 6.169, 20.264], [4.309, 6.124, 22.51], [9.888, 4.376, 24.332], [5.457, 9.53, 18.57], [1.829, 7.876, 24.276], [5.604, 7.876, 20.517], [9.556, 6.126, 22.517], [1.495, 6.082, 20.135], [6.75, 9.591, 20.228], [2.919, 9.652, 18.856], [3.195, 4.374, 22.795], [6.185, 5.415, 14.889], [5.654, 0.819, 20.436], [1.782, 2.625, 22.312], [5.672, 4.352, 20.302], [1.829, 4.369, 24.269], [4.14, 7.9, 19.007], [3.197, 0.873, 22.796], [8.443, 4.375, 22.81], [9.889, 0.874, 24.33], [9.558, 2.626, 22.518], [0.534, 9.62, 23.902], [0.138, 9.56, 18.648], [8.446, 0.874, 22.807], [1.829, 0.87, 24.266], [7.037, 10.006, 16.167], [9.427, 7.929, 18.944], [1.779, 6.129, 22.316], [9.886, 7.871, 24.334], [7.031, 2.628, 22.323], [3.842, 2.052, 14.054], [6.284, 2.259, 15.861], [9.266, 8.003, 16.806], [8.417, 2.594, 18.801], [1.492, 2.232, 15.143], [3.918, 8.163, 16.996], [2.887, 6.049, 18.637], [2.623, 3.567, 14.056], [0.404, 4.207, 20.008], [3.289, 4.663, 15.208], [9.333, 3.148, 14.377], [5.125, 9.412, 16.183], [0.813, 4.814, 14.526], [1.56, 6.733, 16.198], [8.243, 8.66, 15.436], [7.935, 4.459, 16.875], [10.382, 2.584, 15.926], [0.115, 3.8, 17.26], [4.383, 0.503, 16.82], [7.206, 7.979, 13.786], [5.685, 6.972, 13.956], [9.043, 10.22, 14.409], [0.073, 6.227, 18.539], [5.235, 10.449, 14.399], [6.539, 5.68, 16.883]]}, "run_times": ["melt and quench of 2 cells with the learned potential PET-MAD, 64 runs (169 atoms): 2,236 to 5,344 s each on 4 vCPUs (AMD EPYC, Intel Xeon).", "r²SCAN relaxation, 127 runs (169 atoms): 127 to 1,087 s each on 16 vCPUs (AMD EPYC, Intel Xeon).", "HSE06 single point, 4 runs (169 atoms): 777 to 958 s each on 16 vCPUs (Intel Xeon)."]}